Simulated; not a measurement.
{"property": "migration barrier, by several methods", "host": "Al2O3", "host_structure": "θ-phase", "defect": "interstitial Zn", "charge": 2, "unpaired_electrons": 0, "definition": "The highest point of the lowest path that was found on which the guest can travel without end in at least one direction, counted from the defect's lowest form (a form is a relaxed local minimum), at a fixed charge and spin. As for diffusion in equilibrium, the path needn't pass through that form, though a guest that starts there has to get out of it first. The guest may take a host atom's site while that atom stays beside it (within 3.3 Å for the lowest form, unless the path has a lower one, and about 4.7 Å on the way, or 0.3 Å more in the larger cell). It leaves out the energy to form the defect, and any trapping at others. That path is r²SCAN's, for travel along [0 1 0]. A rough first look in r²SCAN tried the charges +2 and 0. This one was taken as the lowest of those over part of the gap. It needn't be the stable one at a given Fermi level.", "in_every_method": "The structures are r²SCAN's, in fixed supercells on the host's r²SCAN lattice, and the other methods' values are at those. A method shares the doubts of those that it builds on. There is no zero-point, thermal or spin–orbit term, and the two functionals have no added dispersion term. The values are for supercells with no spin polarisation, and a state with opposite moments on two parts of the defect can be lower. A charged cell has a uniform background, and no correction, which would nearly cancel in a barrier.", "check_against_measurements": "The only measured barriers of interstitials in oxides were of H, Li and He in TiO₂, SnO₂ and In₂O₃. The methods agreed far better with each other than with those. The search can miss a lower form or path, which no later method would mend, and a measured barrier can include trapping or be along a harder direction.", "methods": [{"method": "r²SCAN", "program": "dft", "how": "Plane-wave PAW DFT, on the host's r²SCAN lattice, with the supercell fixed and all atoms free. Forms were relaxed from many starts and joined by climbing-image elastic bands, in r²SCAN at 420 eV, in 100 sites with one mean-value k-point. The search then went on from its low forms and hops in 240 sites with the Γ point. In all it took 132 relaxations and 104 bands in r²SCAN. r²SCAN's barrier is from single points on the deciding structures, at 520 eV with one mean-value k-point. Those runs were made earlier, and aren't among the times below.", "known_error": "It missed 5 measured barriers in oxides by 0.42 eV on average (at worst 1.16 too low).", "barrier_eV": 0.88}, {"method": "HSE06", "program": "dft", "how": "r²SCAN's value, plus the change from r²SCAN to HSE06 in self-consistent single points, in 100 sites at 520 eV with one mean-value k-point.", "known_error": "It missed 5 measured barriers in oxides by 0.44 eV on average (at worst 1.17 too low).", "barrier_eV": 1.0}, {"method": "RPA+ on r²SCAN's orbitals", "program": "dft", "how": "r²SCAN's value, plus the change from r²SCAN to exact exchange with random-phase correlation and a local short-range correction, evaluated once on r²SCAN's orbitals. That is for the whole cell of 100 sites at 500 eV, without the cores' correlation, at the one k-point (½, ½, 0).", "known_error": "It missed 5 measured barriers in oxides by 0.47 eV on average (at worst 1.16 too low). Another k-point moved its change by up to 0.24 eV in a test with a small gap, and by 0.03 or less in four others.", "barrier_eV": 0.92, "each_run_with_its_scf": ["9.3 minutes on 32 vCPUs, with 19 GiB", "9.2 minutes on 32 vCPUs, with 18 GiB"]}, {"method": "RPA+ on HSE06's orbitals", "program": "dft", "how": "HSE06's value, plus the change from HSE06 to exact exchange with random-phase correlation and a local short-range correction, evaluated once on HSE06's orbitals. That is for the whole cell of 100 sites at 500 eV, without the cores' correlation, at the one k-point (½, ½, 0).", "known_error": "It missed 5 measured barriers in oxides by 0.47 eV on average (at worst 1.16 too low). Other k-points moved its change by up to 0.05 eV in five hops in Si and Ge.", "barrier_eV": 0.94, "each_run_with_its_scf": ["12.9 minutes on 32 vCPUs, with 28 GiB", "13.5 minutes on 32 vCPUs, with 28 GiB"]}, {"method": "CCSD(T) embedded in RPA+", "program": "dft", "how": "The value in RPA+ on HSE06's orbitals, plus the change when coupled cluster with singles, doubles and perturbative triples replaces it for 66 electrons on and around 1 Zn, 1 Al and 7 O, in the same cell and at the same k-point. It keeps about 8 to 11 virtual natural orbitals for each occupied one, with an MP2 correction for more. The rest of the crystal stays in RPA+.", "known_error": "It missed 5 measured barriers in oxides by 0.46 eV on average (at worst 1.13 too low). A larger region or more virtual orbitals moved it by up to 0.03 eV in five simple closed-shell hops.", "barrier_eV": 0.98, "each_run_with_its_scf_and_rpa": ["47.3 minutes on 32 vCPUs, with 40 GiB", "42.9 minutes on 32 vCPUs, with 40 GiB"]}], "warnings_in_those_runs": {"correlation_precision": "With these settings, the correlated method runs partly below double precision."}, "structures": {"about": "r²SCAN's places in the smaller cell, in Å, of the atoms near the change, at the minimum and then at the saddle, where like atoms are paired by nearness. The saddle needn't lie beside the minimum, so the arrows needn't show a single hop, and an atom's periodic image may be nearer to the guest than the place that is shown. A star marks CCSD(T)'s region.", "unit_cell_ang": [[11.807, 0.0, 0.0], [0.0, 2.909, 0.0], [-1.365, 0.0, 5.451]], "supercell_ang": [[4.539, -7.273, 5.451], [-4.539, -7.273, -5.451], [2.729, 0.0, -10.903]], "atoms": ["Zn* 0.00 0.00 0.00 → 0.21 -0.73 0.68", "Al* -2.58 0.00 0.28 → -1.70 0.08 -0.64", "O* -2.42 1.44 -0.71 → -2.44 1.60 -0.80", "O* -2.42 -1.44 -0.71 → -2.43 -1.48 -0.78", "O* -1.17 0.00 1.37 → -1.30 0.08 1.17", "O* 1.44 -1.40 0.09 → 1.71 -1.53 0.19", "O* 0.09 0.00 -1.84 → -0.13 -0.06 -1.56", "O* -4.41 0.00 0.10 → -4.50 0.03 0.06", "O* 1.44 1.40 0.09 → 1.45 1.34 0.12", "O -3.23 -1.35 1.98 → -3.24 -1.45 2.08", "O -3.23 1.35 1.98 → -3.20 1.49 2.08", "O 0.51 -1.43 3.01 → 0.55 -1.39 2.91", "Al 1.99 0.00 -1.32 → 1.91 0.03 -1.17", "Al -4.39 0.00 1.90 → -4.13 0.03 1.78", "Al 1.86 -1.47 1.82 → 2.12 -1.53 1.99", "O -1.03 -2.83 1.27 → -1.04 -2.79 1.23", "Al -1.35 -1.49 2.52 → -1.50 -1.48 2.52", "Al -4.23 -1.54 -1.16 → -4.25 -1.46 -1.08", "Al -4.23 1.54 -1.16 → -4.26 1.50 -1.08", "Al -1.41 2.86 -0.46 → -1.41 2.97 -0.46", "O -4.05 0.00 -2.41 → -4.03 0.02 -2.42", "Al -1.35 1.49 2.52 → -1.38 1.53 2.42", "Al 1.86 1.47 1.82 → 1.88 1.46 1.83", "Al -1.41 -2.85 -0.46 → -1.47 -2.91 -0.48", "O -1.77 1.47 -3.34 → -1.77 1.40 -3.34", "O 2.77 0.00 2.09 → 2.84 0.03 2.13", "O -1.77 -1.47 -3.34 → -1.79 -1.46 -3.35", "O 0.51 1.44 3.01 → 0.49 1.42 2.97", "O -0.08 -2.87 -1.67 → -0.08 -2.87 -1.62", "Al -2.69 0.00 -3.58 → -2.74 -0.03 -3.68", "Al 1.75 -2.92 -1.07 → 1.79 -2.98 -1.06", "O -1.03 2.84 1.27 → -1.03 2.93 1.25", "Al 0.08 1.44 -3.06 → 0.06 1.46 -3.04"]}, "run_times": ["r²SCAN single point, in the DFT code, 2 runs (101 atoms): 8 to 9 s each on 16 vCPUs (AMD EPYC).", "HSE06 single point, in the DFT code, 2 runs (101 atoms): 37 to 38 s each on 16 vCPUs (AMD EPYC).", "RPA+ single point on r²SCAN's orbitals, in the DFT code, 2 runs (101 atoms): 553 to 557 s each on 32 vCPUs (AMD EPYC).", "RPA+ single point on HSE06's orbitals, in the DFT code, 2 runs (101 atoms): 775 to 810 s each on 32 vCPUs (AMD EPYC).", "CCSD(T) within RPA+ single point on HSE06's orbitals, in the DFT code, 2 runs (101 atoms): 2,577 to 2,838 s each on 32 vCPUs (AMD EPYC)."]}